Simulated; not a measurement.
{"formula": "Ti5Zn4Al", "space_group": "P4/mmm", "property": "relaxed structure and formation energy", "method": {"name": "r²SCAN", "program": "dft", "known_error": "On alloys and other crystals with few anions or none in our tests, it missed measured formation enthalpies by 0.05 eV per atom and volumes by 1.5% on average. Its competing phases and elements may have used any of our builds. Put on one zero, their energies agreed within 0.13 meV per atom in nine of ten, but about one magnetic run in fifty ended in another state."}, "notes": ["A learned potential took the relaxation's first steps, and DFT finished it. No distortion of lower symmetry was looked for, except any that an order of spins or orbitals brings, so the crystal may be unstable against one.", "The hull is built from a list of measured and predicted phases of these elements, in the same method. Most of those were relaxed by a learned potential and then loosely by DFT, which in a few left the potential's cell as it was.", "In our tests the cohesive energies of 22 transition metals missed by 0.4 eV per atom on average, and a compound carries its elements' errors in proportion.", "The states at the Fermi level are averaged over about 0.1 eV.", "A label such as Ti1 counts that element's sites, in the structure's order.", "The formation energy is relative to ω-Ti (lower in r²SCAN than its usual form), hcp Zn and fcc Al.", "Our list of phases has no other structure of this formula, so none was compared.", "r²SCAN can give a metal moments that are too large, or that the real one lacks, and can choose the wrong order."], "caution": "Some of these results are doubtful; see the notes after them.", "values": {"formation_energy_eV_per_atom": -0.3, "energy_above_hull_meV_per_atom": 1, "cohesive_energy_eV_per_atom": 3.59, "band_gap_eV": 0.0, "states_at_fermi_level_per_eV_per_atom": 0.48, "unenhanced_sommerfeld_coefficient_mJ_per_K2_per_mol_of_atoms": 1.12, "density_g_per_cm3": 5.65, "volume_Å3_per_atom": 15.52, "magnetic_order": "ferrimagnetic", "kind_of_order_is_decided_in_this_method": false, "net_moment_μB_per_formula_unit": 2.76, "dimensions_of_bonding": 3, "is_polar": false, "nearest_neighbours_Å": {"Ti–Zn": 2.78, "Al–Al": 2.81}, "neighbours": {"Ti1": "8 Zn at 2.78 Å and 4 Ti at 2.81 Å [cuboctahedron]", "Ti2": "8 Zn at 2.78 Å and 4 Ti at 2.81 Å [cuboctahedron]", "Ti3": "4 Zn at 2.78 Å, 4 Ti at 2.81 Å and 4 Al at 2.86 Å [cuboctahedron]", "Zn1": "8 Ti at 2.78 Å and 4 Zn at 2.81 Å [cuboctahedron]", "Zn2": "8 Ti at 2.78 Å and 4 Zn at 2.81 Å [cuboctahedron]", "Al": "4 Al at 2.81 Å and 8 Ti at 2.86 Å [cuboctahedron]"}, "lowest_mixture_of_other_formulas": [{"formula": "Ti4Zn3Al", "space_group": "Pmmm", "share_of_atoms": 0.8, "formation_energy_eV_per_atom": -0.311, "structure_is_from": "Alexandria"}, {"formula": "TiZn", "space_group": "P4/mmm", "share_of_atoms": 0.2, "formation_energy_eV_per_atom": -0.263, "structure_is_by_analogy": true}], "energy_above_that_mixture_meV_per_atom": 1}, "structure": {"cell": {"a": 2.809, "c": 19.669}, "sites": [["Ti", "1a", 0, 0, 0], ["Ti", "2g", 0, 0, 0.1977], ["Ti", "2g", 0, 0, 0.3952], ["Zn", "2h", 0.5, 0.5, 0.0988], ["Zn", "2h", 0.5, 0.5, 0.2965], ["Al", "1d", 0.5, 0.5, 0.5]], "relaxed_in": "r²SCAN", "before_relaxation": {"source": "a calculated one from the Open Quantum Materials Database", "space_group": "P4/mmm", "cell": {"a": 2.826, "c": 19.405}, "sites": [["Ti", "1a", 0, 0, 0], ["Ti", "2g", 0, 0, 0.1989], ["Ti", "2g", 0, 0, 0.3984], ["Zn", "2h", 0.5, 0.5, 0.0995], ["Zn", "2h", 0.5, 0.5, 0.2982], ["Al", "1d", 0.5, 0.5, 0.5]]}}, "notes_on_the_results": {"notes": ["The relaxed crystal is itself among the listed phases, one from OQMD.", "The magnetic order is undecided, since the lowest states are too close to rank with confidence."]}, "run_times": {"relaxation_and_ground_state": ["The learned potential PET-MAD, first guess at the structure, which DFT may not use (10 atoms): 12 s on 4 vCPUs (AMD EPYC).", "r²SCAN single point, 19 runs: from 8 s (10 atoms, 196 k-points, light settings) to 26 s (20 atoms, 98 k-points, spin-polarised, light settings) on 4 vCPUs (AMD EPYC), summing to 5.2 min.", "r²SCAN single point, 21 runs (spin-polarised): from 8 s (20 atoms, 162 k-points, light settings) to 2.6 min (40 atoms, 256 k-points) on 16 vCPUs (AMD EPYC), summing to 6.8 min.", "r²SCAN relaxation, 2 runs (spin-polarised): 17 s (10 atoms, 242 k-points, 6 steps) and 57 s (40 atoms, 66 k-points, 5 steps) on 16 vCPUs (AMD EPYC).", "r²SCAN single point with band energies (10 atoms, 1,024 k-points, bands at 155 k-points, spin-polarised): 24 s on 16 vCPUs (AMD EPYC).", "Together these used 2.6 vCPU-hours."]}}